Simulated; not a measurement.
{"material": "amorphous SiO₂/largely crystalline HfO₂ with an oxide layer of Pm, at 10.9×10¹⁴ cations/cm²", "family": "thinner and thicker dipole layers between amorphous silica and largely crystalline hafnia", "design": {"dopant": "Pm", "codopant": null, "share": 50, "cations": 12}, "added_cations_1e14_per_cm2": {"Pm": 10.88}, "method": "Learned potentials made this structure. NEP89 quenched the two films, and PET-MAD relaxed them, and then, with every mass set to 25 u, melted the middle of the stack at 5000 K, held it at 3200 K for 4.5 ps, cooled it to 1400 K in 9 ps and then to 100 K, and relaxed it. r²SCAN in our DFT code at 500 eV (PAW, Γ point, dipole correction) then relaxed it for up to 12 steps, towards 0.12 eV/Å. Atoms tagged 0 stayed where the potentials put them, and those tagged 2 moved as one body. The undoped stacks' and crystalline oxides' values were calculated beforehand in our DFT code, with the same PAW files. A threshold shift is the vacuum step of a blank, which is the same stack with a layer of HfO₂, less this stack's. The learned potential is poor for open 4f shells, so it melted La in place of Pm, and only the DFT relaxation tells the two apart. There Pm is trivalent, with its 4f electrons held in the core, so their levels are left out of the gap. The blank's layer has as many cations as this one. What HSE06 adds to the blank is taken from a blank with eight. No cell was tested for whether bonds still join the silica to the hafnia.", "check_against_measurements": "At this dose the method failed its check. With La, Al and Y, mean shifts from the blank were 0.37 V off, where predicting no shift gives 0.29, though the three came out in the measured order. From the stack with no layer, which wasn't the check's zero, they were 0.20 V off. The measured values were interpolated or scaled from other doses, and the other elements and quantities are unchecked at this one. No measured shift was compared for Pm.", "limits": "There is no silicon channel, gate metal or fixed charge, and the layer was put at the interface by hand. The potentials have no explicit long-range electrostatics. PET-MAD's energies favour large dipoles more than r²SCAN's do, so it probably exaggerates differences between layers. The slab's free faces can set its gap. The melt's height is fixed by an assumed volume for each oxide, which the added thickness mostly repeats.", "note": "This is one small glass. Its step scatters from glass to glass by 0.6 to 1.2 V, depending on the layer, so only the mean of many is a prediction. A state's shares are as our DFT code divides it among the atoms, and another division would give other shares.", "caution": "Some of these results are doubtful; see the notes after them.", "zero_of_the_shifts": "The blank only adds HfO₂ to HfO₂, which should shift nothing, yet its vacuum step lies 0.41 ± 0.05 V from that of the stack with no layer, for an unknown cause. So the zero of these shifts is unsure by about that much, and those from the blank were mostly more negative than the measured ones.", "threshold_shift_of_all_cells_V": {"mean": -0.833, "standard_error": 0.078, "cells": 128, "mean_from_the_stack_with_no_layer": -0.423}, "r2SCAN": {"vacuum_step_hafnia_less_silica_eV": 0.028, "slab_gap_eV": 3.52, "highest_filled_state_shares": {"O": 0.94, "Si": 0.02, "Hf": 0.01, "Pm": 0.04}, "lowest_empty_state_shares": {"O": 0.5, "Si": 0.13, "Hf": 0.0, "Pm": 0.37}, "threshold_shift_V": -0.728, "largest_force_left_eV_per_angstrom": 0.199, "dopants": {"Pm": {"effective_coordination_number": 5.51, "oxygen_bond_angstrom": 2.366, "share_of_its_oxygens_on_Si": 0.57, "share_of_its_oxygens_on_Hf": 0.32}}, "Si_O_Si_bridges": 39, "oxygens_on_one_Si": 18, "O_O_bonds": 0}, "structure_from_the_learned_potentials": {"cell_angstrom": [10.5, 10.5, 31.0], "elements": "O O O O O O Si Si O Si Si O Si Si O O O Si O O O O O Si O Si O O O O O O Si O O Si Si Si O Si O O O O Si O O O Si O O Si Si Si O Si O O O Si O Si O O O Si O O O Si O O O Hf O Hf O O Hf O O O O O Hf Hf O O O O O O Hf O Hf O O O O Hf O O O O O O Hf Hf Hf Hf O O Hf O O O Hf Hf O O O Hf O O O Hf Hf Hf O Hf O O O Hf Hf O O Hf O O O O O Hf O O O Pm Pm O O Pm O Pm Pm O O O O O O Pm O O O O O Pm O Pm Pm Pm Pm Pm", "tags": "010010110101110000001111100001100101110110010101000011100010001111111111211221122212122212112112111122211112121122222122212122222121121112112111111111111111111111111111111111", "positions_angstrom": [[6.141, 8.973, 7.44], [1.496, 2.165, 13.228], [9.391, 1.949, 9.2], [10.166, 5.298, 6.394], [0.775, 7.731, 10.068], [6.963, 2.756, 8.553], [8.356, 3.189, 9.282], [0.101, 3.732, 16.965], [1.742, 6.793, 5.622], [4.42, 8.798, 10.674], [8.683, 5.002, 7.0], [8.69, 0.53, 11.248], [9.075, 3.728, 12.096], [5.457, 7.719, 18.233], [5.403, 3.307, 6.595], [3.148, 7.397, 7.799], [1.824, 9.548, 8.124], [3.17, 6.574, 6.394], [3.683, 3.306, 8.573], [4.172, 9.455, 9.19], [8.482, 7.024, 15.259], [5.934, 5.883, 15.182], [8.929, 7.566, 11.382], [3.897, 3.184, 10.216], [3.238, 8.463, 11.733], [0.199, 6.823, 6.145], [8.494, 9.266, 6.716], [4.538, 7.1, 5.666], [6.724, 8.22, 5.145], [5.472, 9.849, 11.301], [2.138, 6.94, 15.553], [7.877, 6.436, 6.779], [0.592, 8.653, 8.71], [4.713, 1.893, 10.702], [10.077, 9.801, 9.194], [9.018, 0.42, 9.692], [10.47, 8.09, 11.574], [6.966, 7.048, 14.712], [7.638, 0.006, 8.955], [7.875, 6.461, 11.917], [3.378, 9.621, 15.237], [3.407, 5.007, 6.646], [8.854, 4.558, 8.574], [0.713, 7.022, 12.547], [5.357, 8.448, 6.084], [8.639, 5.205, 12.655], [4.016, 9.436, 6.426], [4.138, 0.768, 13.101], [8.147, 7.855, 5.934], [7.968, 3.675, 6.315], [6.979, 1.038, 6.607], [7.304, 10.127, 7.428], [5.184, 0.859, 11.913], [5.545, 5.78, 10.024], [6.885, 7.054, 13.035], [4.506, 4.257, 7.562], [0.11, 7.644, 7.547], [5.345, 5.358, 8.475], [7.018, 5.928, 10.625], [3.329, 9.028, 7.874], [9.567, 7.525, 5.167], [6.842, 2.643, 6.943], [8.102, 3.481, 10.829], [9.342, 4.359, 16.179], [0.218, 2.132, 17.178], [8.165, 1.019, 12.708], [0.135, 3.906, 11.71], [1.453, 4.343, 16.329], [4.826, 7.205, 10.329], [1.603, 3.445, 12.344], [8.363, 10.458, 13.846], [4.612, 4.621, 10.751], [10.367, 3.604, 25.853], [3.288, 9.459, 20.271], [10.401, 7.859, 21.754], [10.366, 10.295, 24.328], [5.116, 9.176, 24.04], [5.104, 2.749, 20.153], [5.078, 6.685, 21.704], [5.115, 6.454, 23.841], [5.116, 3.925, 24.031], [6.864, 3.605, 25.85], [1.679, 2.83, 20.144], [8.616, 9.18, 24.035], [5.144, 1.393, 21.732], [6.866, 5.043, 24.321], [10.368, 6.411, 25.793], [10.364, 1.161, 25.804], [3.399, 5.338, 22.203], [1.615, 9.175, 24.036], [10.425, 2.595, 22.038], [10.369, 5.345, 22.175], [1.615, 7.702, 25.424], [3.389, 2.563, 22.016], [3.462, 4.015, 20.578], [8.617, 3.93, 24.039], [8.634, 5.336, 20.248], [7.371, 0.777, 16.472], [10.261, 0.034, 22.096], [8.613, 6.75, 21.695], [5.123, 1.204, 23.844], [8.616, 6.457, 23.838], [3.363, 8.851, 25.855], [6.916, 0.038, 22.175], [3.355, 7.882, 21.774], [8.621, 8.031, 19.982], [10.325, 9.346, 20.169], [1.616, 2.456, 25.429], [6.86, 3.982, 20.479], [5.115, 7.704, 25.427], [4.915, 7.906, 19.818], [6.899, 5.332, 22.175], [10.368, 5.041, 24.321], [3.366, 6.408, 25.797], [1.62, 6.452, 23.839], [10.364, 8.852, 25.852], [3.366, 10.289, 24.326], [10.436, 4.042, 20.583], [6.865, 6.411, 25.796], [6.866, 8.853, 25.853], [8.617, 1.21, 23.844], [1.622, 1.455, 21.768], [1.618, 3.923, 24.035], [10.465, 4.388, 18.489], [3.367, 3.602, 25.852], [3.367, 5.041, 24.322], [8.615, 7.707, 25.423], [5.117, 2.457, 25.426], [3.368, 1.16, 25.796], [8.639, 1.402, 21.78], [1.612, 1.203, 23.846], [3.436, 4.147, 18.444], [3.336, 0.054, 22.116], [6.866, 10.295, 24.328], [6.872, 9.303, 20.314], [3.205, 10.23, 18.35], [8.452, 0.157, 20.106], [8.616, 2.457, 25.43], [6.79, 7.847, 21.745], [10.139, 9.823, 18.183], [6.87, 1.162, 25.804], [1.52, 0.137, 20.261], [1.697, 5.387, 20.295], [1.627, 6.814, 21.714], [0.29, 9.569, 11.949], [5.159, 5.255, 20.306], [4.122, 7.536, 17.302], [0.251, 5.952, 14.806], [5.348, 0.471, 15.318], [8.853, 2.48, 13.079], [6.529, 8.963, 18.243], [2.411, 6.238, 11.229], [2.197, 4.812, 13.007], [2.616, 1.926, 17.913], [5.426, 4.269, 17.071], [4.415, 2.215, 16.475], [8.753, 2.802, 20.237], [0.087, 7.013, 17.152], [6.305, 8.498, 15.12], [6.321, 6.37, 18.017], [2.443, 3.309, 10.9], [4.066, 7.517, 14.764], [6.567, 1.386, 12.568], [1.621, 8.106, 19.765], [0.458, 9.756, 15.237], [5.16, 10.468, 20.29], [7.145, 3.728, 18.398], [8.647, 6.112, 17.95], [6.883, 2.563, 21.94], [2.074, 6.026, 17.991], [1.641, 9.036, 16.984], [1.798, 10.434, 13.466], [8.764, 9.483, 15.848], [8.556, 1.629, 18.124]]}, "structure_after_r2SCAN": {"cell_angstrom": [10.5, 10.5, 31.0], "elements": "O O O O O O Si Si O Si Si O Si Si O O O Si O O O O O Si O Si O O O O O O Si O O Si Si Si O Si O O O O Si O O O Si O O Si Si Si O Si O O O Si O Si O O O Si O O O Si O O O Hf O Hf O O Hf O O O O O Hf Hf O O O O O O Hf O Hf O O O O Hf O O O O O O Hf Hf Hf Hf O O Hf O O O Hf Hf O O O Hf O O O Hf Hf Hf O Hf O O O Hf Hf O O Hf O O O O O Hf O O O Pm Pm O O Pm O Pm Pm O O O O O O Pm O O O O O Pm O Pm Pm Pm Pm Pm", "tags": "010010110101110000001111100001100101110110010101000011100010001111111111211221122212122212112112111122211112121122222122212122222121121112112111111111111111111111111111111111", "positions_angstrom": [[6.141, 8.973, 7.44], [1.708, 2.27, 13.147], [9.391, 1.949, 9.2], [10.166, 5.298, 6.394], [0.807, 7.701, 10.026], [6.963, 2.756, 8.553], [8.362, 3.192, 9.298], [0.023, 3.878, 16.446], [1.742, 6.793, 5.622], [4.421, 8.808, 10.697], [8.683, 5.002, 7.0], [8.761, 0.556, 11.252], [9.035, 3.795, 12.188], [5.282, 7.79, 17.77], [5.403, 3.307, 6.595], [3.148, 7.397, 7.799], [1.824, 9.548, 8.124], [3.17, 6.574, 6.394], [3.683, 3.306, 8.573], [4.172, 9.455, 9.19], [8.181, 7.138, 15.094], [5.632, 5.926, 14.847], [8.949, 7.621, 11.35], [3.785, 3.24, 10.232], [3.262, 8.423, 11.786], [0.199, 6.823, 6.145], [8.494, 9.266, 6.716], [4.538, 7.1, 5.666], [6.724, 8.22, 5.145], [5.411, 9.91, 11.302], [1.882, 7.157, 15.322], [7.877, 6.436, 6.779], [0.592, 8.653, 8.71], [4.359, 1.874, 10.822], [10.077, 9.801, 9.194], [9.023, 0.425, 9.702], [10.508, 8.121, 11.517], [6.668, 7.138, 14.499], [7.638, 0.006, 8.955], [7.834, 6.543, 11.836], [3.094, 9.606, 14.995], [3.407, 5.007, 6.646], [8.854, 4.558, 8.574], [0.726, 7.028, 12.461], [5.357, 8.448, 6.084], [8.522, 5.292, 12.659], [4.016, 9.436, 6.426], [4.274, 0.728, 13.297], [8.147, 7.855, 5.934], [7.968, 3.675, 6.315], [6.979, 1.038, 6.607], [7.304, 10.127, 7.428], [5.121, 0.908, 11.982], [5.532, 5.787, 10.02], [6.755, 7.183, 12.83], [4.506, 4.257, 7.562], [0.11, 7.644, 7.547], [5.345, 5.358, 8.475], [7.039, 5.981, 10.515], [3.329, 9.028, 7.874], [9.567, 7.525, 5.167], [6.842, 2.643, 6.943], [8.188, 3.55, 10.833], [9.214, 4.448, 15.689], [0.208, 2.293, 16.676], [8.029, 1.084, 12.617], [0.116, 4.065, 11.996], [1.3, 4.602, 15.799], [4.777, 7.199, 10.316], [1.664, 3.618, 12.375], [8.022, 10.446, 13.686], [4.614, 4.626, 10.745], [10.232, 3.828, 25.305], [3.152, 9.658, 19.722], [10.263, 8.081, 21.182], [10.23, 10.519, 23.78], [4.981, 9.401, 23.492], [4.953, 2.962, 19.614], [4.946, 6.896, 21.172], [4.98, 6.679, 23.293], [4.981, 4.149, 23.483], [6.729, 3.83, 25.302], [1.54, 3.043, 19.634], [8.48, 9.404, 23.487], [4.996, 1.613, 21.183], [6.73, 5.268, 23.773], [10.233, 6.635, 25.245], [10.228, 1.386, 25.256], [3.256, 5.573, 21.667], [1.48, 9.399, 23.488], [10.295, 2.813, 21.524], [10.224, 5.578, 21.644], [1.48, 7.927, 24.877], [3.249, 2.78, 21.489], [3.32, 4.243, 20.062], [8.482, 4.154, 23.491], [8.508, 5.56, 19.701], [7.272, 0.796, 16.311], [10.149, 0.254, 21.5], [8.463, 6.979, 21.139], [4.988, 1.428, 23.296], [8.481, 6.681, 23.29], [3.228, 9.075, 25.307], [6.779, 0.247, 21.614], [3.196, 8.109, 21.221], [8.446, 8.302, 19.454], [10.17, 9.566, 19.62], [1.481, 2.68, 24.881], [6.73, 4.187, 19.937], [4.98, 7.928, 24.88], [4.817, 8.081, 19.355], [6.774, 5.556, 21.622], [10.233, 5.266, 23.774], [3.231, 6.632, 25.249], [1.485, 6.676, 23.291], [10.229, 9.076, 25.304], [3.23, 10.513, 23.779], [10.297, 4.256, 20.079], [6.73, 6.636, 25.248], [6.731, 9.077, 25.305], [8.482, 1.434, 23.296], [1.485, 1.656, 21.217], [1.482, 4.147, 23.487], [10.346, 4.524, 17.971], [3.232, 3.826, 25.304], [3.232, 5.265, 23.774], [8.48, 7.931, 24.875], [4.982, 2.682, 24.878], [3.233, 1.384, 25.248], [8.495, 1.625, 21.229], [1.477, 1.427, 23.298], [3.237, 4.353, 17.952], [3.182, 0.263, 21.564], [6.731, 10.519, 23.78], [6.721, 9.522, 19.78], [3.189, 10.402, 17.72], [8.283, 0.414, 19.54], [8.481, 2.681, 24.882], [6.648, 8.079, 21.23], [9.952, 10.097, 17.669], [6.735, 1.386, 25.256], [1.441, 0.388, 19.632], [1.547, 5.607, 19.778], [1.485, 7.033, 21.188], [0.404, 9.592, 11.838], [5.022, 5.455, 19.781], [3.9, 7.489, 16.949], [0.007, 6.23, 14.581], [5.037, 0.213, 15.872], [8.772, 2.498, 13.097], [6.163, 9.18, 17.648], [2.436, 6.28, 11.166], [2.368, 4.974, 12.94], [2.432, 2.102, 17.566], [5.183, 4.375, 16.694], [4.283, 2.305, 16.318], [8.628, 3.026, 19.72], [-0.19, 7.202, 16.777], [5.929, 8.524, 14.919], [6.246, 6.523, 17.572], [2.301, 3.594, 10.795], [3.793, 7.577, 14.442], [6.552, 1.6, 12.17], [1.479, 8.345, 19.157], [0.245, 9.88, 14.87], [4.997, 10.682, 19.75], [7.043, 3.903, 17.862], [8.457, 6.034, 17.397], [6.74, 2.778, 21.395], [1.859, 6.165, 17.505], [1.42, 9.152, 16.577], [1.81, 10.555, 13.334], [8.598, 9.548, 15.616], [8.56, 1.861, 17.646]]}, "notes_on_the_results": {"known_limit": "Where our DFT code holds a lanthanide's 4f shell in the core, it uses pslibrary's PAW files with an added f projector. That projector was set by agreement with VASP, so a repeat in VASP isn't wholly independent. "}, "run_times": ["melt and quench of 2 cells with the learned potential PET-MAD, 64 runs (174 atoms): 4,081 to 6,000 s each on 4 vCPUs (AMD EPYC).", "r²SCAN relaxation in our DFT code, 128 runs (174 atoms): 169 to 997 s each on 16 vCPUs (AMD EPYC, Intel Xeon).", "HSE06 single point in our DFT code, 4 runs (174 atoms): 548 to 1,548 s each on 16 vCPUs (AMD EPYC, Intel Xeon)."]}